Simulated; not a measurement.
{"property": "capture of carriers at a defect's level", "host": "monoclinic HfO₂", "formula": "HfO2", "space_group": "P2_1/c", "defect": "La on a site of Hf next to Mg on a site of Hf", "symbol": "La_Hf–Mg_Hf", "level": "(-1/-2)", "series": ["Capture at the levels of La_Hf–Mg_Hf in monoclinic HfO₂", "Capture at the (-1/-2) level of La_Hf in monoclinic HfO₂, alone and with a neighbouring defect", "Capture at the (-1/-2) level of Mg_Hf in monoclinic HfO₂, alone and with a neighbouring defect"], "method": "Every value is calculated by DFT, and not measured, in our plane-wave PAW DFT code. Each is under its method's name: the screened hybrid HSE06; DD-r²SCAN, which is r²SCAN with a share of 1/ε∞ = 0.22 of unscreened exact exchange; the middle-range hybrid HISS; or plain r²SCAN, whose gap is too narrow. The cell has 144 sites, on r²SCAN's lattice, with one mean-value k-point and smooth cutoffs centred on 510 eV (HSE06 and HISS) and 540 eV (DD-r²SCAN and r²SCAN). Each charge's start came from a search of many sites, shapes and spins in r²SCAN and HSE06, on an earlier build. HSE06 relaxed those starts. To find two states that a downhill path joins, one charge's structure is then given the other charge and relaxed. Each method relaxed both states at those spins, and followed each along the line through the minima, with closed shells kept unpolarised. Lower electronic states were searched for at both minima's structures, and not at the other points. The points take a looser SCF tolerance than the default, which moved a test's energy by under 0.2 meV. Where the carrier leaves its orbital on the defect, the difference of the two curves is extended as a straight line. Levels have Kumagai and Oba's correction (Phys. Rev. B 89, 195205), and count from that method's own band edges. The ions beyond the cell are added, as a second vibration that a point charge displaces, to the relaxation energies, Huang–Rhys factors, light, barriers and cross-sections. Cross-sections follow Alkauskas, Yan and Van de Walle (Phys. Rev. B 90, 075202), on each method's anharmonic curves. All take HSE06's electron–phonon coupling with the bands within 26 meV of the edge, uncorrected for the cell's charge, and a point charge's Sommerfeld factor at HSE06's harmonic mean mass. That analysis is by our own code. There is no spin–orbit coupling, dispersion term, vibrational entropy or narrowing of the gap by vibrations.", "lab_check": {"result": "This kind missed most of the marks that were set before it was compared with measurements. Only its levels passed. The figures are HSE06's, mostly for Si, Ge and GaN, and no gate oxide or silicon nitride was checked.", "levels": "Passed in HSE06 and DD-r²SCAN, and missed in the other two. 55 of 57 were found, and missed by 0.13 eV on average (10% of the gap), and by up to 0.67. DD-r²SCAN's missed by 0.13, HISS's by 0.18 and r²SCAN's by 0.28. Differences within a host missed by 0.14 eV, which is 90% of their mean size, though those over 0.2 eV had the right sign in 93% of pairs. The only three in oxides (Ga₂O₃ and ZnO) were all about 0.4 eV too shallow (34 to 71% of their depth). HSE06's gaps of GaN and AlN are 8% too narrow, and the other hybrids' 5 to 16% too wide. Oxides' gaps may be further off.", "relaxation_energies": "Missed. 20 were too large by 0.17 eV on average (53% of the measured mean), as an offset and not a factor, and the other hybrids' were larger still. In GaN about 0.07 eV of that comes from how the measured ones are defined. Changes within a host were good to 28%, and those over 0.1 eV had the right sign in 96% of pairs. Ten phonon energies were 37% too low, largely as they leave out the ions beyond the cell.", "light": "Missed. All 16 energies were too low, by 0.45 eV on average (17%; DD-r²SCAN's missed by 12% and HISS's by 11%) and by up to 1.3 in ZnO, though changes over 0.2 eV within a host all had the right sign. Ten widths in GaN were within 11% on average, but their order was unreliable.", "cross_sections": "Missed badly. 30 of 44 got a value. The 16 that release under three times their relaxation energy were off by a median factor of 10, and by up to 10⁵. The other 14 were off by a median factor of about 6,000, and by up to 10¹⁰ or more, nearly all too low, as were all 7 at attractive centres.", "barriers": "Missed. The cross-sections' own had a value for only 11, which missed by 0.02 eV on average, or as much as their size. Of the 16 classical barriers on the curves, 8 were under 0.1 eV, and the rest were 0.12 to 2.3 eV. So a high barrier or a small cross-section here doesn't show that the real capture is slow."}, "known_error": "A random sample, of 69 levels of 25 defects, was repeated in HSE06 in a cell about twice as large, at one k-point. In gaps over 2 eV the levels moved by 0.3% of the gap on average, the relaxation energies by 1.5% of their mean and the barriers by 5% of theirs. In narrower gaps those were 1.3%, 7% and 27%, the last mostly in a few cases. Cross-sections typically moved under twofold, but at worst by over 10⁵ (in Ge). By the later, fuller set of those repeats, about one in nine distances between the minima, and one in seven Huang–Rhys factors, moved by 10% or more. Searching 26 crossings in all coordinates changed their barriers by about 20% of their mean, and lowered 5 by over 0.1 eV. In a small cell, VASP's HSE06 repeated 172 sums of the two relaxation energies to 0.3% of their mean in the wider gaps, and to 0.5% in the narrower. In one more it ended in another electronic state, and was 55% higher. A barrier that rests on an extended curve is rough. Searching 61 defects again, with three times the random moves, found a lower state at 7 of their 183 stable charges (4%).", "definitions": "Q is the mass-weighted distance along the straight line from the higher charge's minimum (x = 0) to the lower's (x = 1). A charge's relaxation energy is its energy at the other's structure above its own minimum. Its phonon energy is from the cell's curvature along Q about that minimum, and its Huang–Rhys factor counts the phonons in its relaxation. A barrier on the curves is the least classical energy at which the two states meet, with the carrier at its band's edge. Tunnelling or a crossing off the line can make a real activation energy far lower, and a repulsive centre's field adds to it. Marcus's is (released − λ)²/4λ, for the mean relaxation energy λ, where the two are within twofold. A capture is inverted if it releases more than the final charge's relaxation energy. Light's energies are vertical ones, between the level and that band's edge. They're given where they lie in the gap and both charges keep the carrier on the defect, and don't show that it glows. A width is at half height, for a Gaussian. It takes one vibration along the line for all those in the cell, and so is narrower than they would give wherever soft and stiff ones both take part. A cross-section is for direct capture by many phonons alone, into one final structure, and is the coefficient over √(3kT/m), with the density-of-states mass. It leaves out capture through excited or hydrogen-like states, other vibrations, Auger capture and light, so a real one can be far larger. The carrier is taken to be in its band, though many oxides trap holes by themselves. A host's atom between the sites, with an empty site beside it, has sometimes just swung aside by about 1 Å, with its bonds whole. A small v is a vacancy.", "notes_with_values_in_HSE06_unless_they_name_another_method": ["In this host HSE06 traps a hole with no defect, about 0.11 eV from its band's edge. So a defect binds one only by as much as its level is deeper than that.", "Some of these results are doubtful; see the notes after them."], "band_gap_eV": {"HSE06": 5.72, "DD-r²SCAN": 6.58, "HISS": 6.58, "r²SCAN": 4.59}, "level_above_valence_band_eV": {"HSE06": 1.94, "DD-r²SCAN": 2.25, "HISS": 2.56, "r²SCAN": 0.96}, "distance_between_the_minima_u½Å": {"HSE06": 3.53, "DD-r²SCAN": 3.57, "HISS": 3.68, "r²SCAN": 3.65}, "longest_move_of_an_atom_Å": {"HSE06": 0.45, "DD-r²SCAN": 0.44, "HISS": 0.46, "r²SCAN": 0.44}, "part_of_each_relaxation_energy_from_ions_beyond_the_cell_eV": 0.28, "states": [{"charge": -1, "net_spin_μB": 0, "structure_in_HSE06": "One O lies between the sites, with 1 O at 1.46 Å, 1 Mg at 2.00 Å, 2 Hf at 2.14 to 2.81 Å and 1 La at 2.73 Å. One La lies 0.42 Å from a 7-fold site of Hf, with 8 O at 2.21 to 3.05 Å. One Mg lies 0.41 Å from a 7-fold site of Hf, with 6 O at 1.97 to 2.34 Å. A 3-fold site of O is empty, 1.08 Å from the O, 1.68 Å from the La and 2.38 Å from the Mg.", "relaxation_energy_eV": {"HSE06": 2.36, "DD-r²SCAN": 2.48, "HISS": 2.98, "r²SCAN": 1.38}, "phonon_energy_meV": {"HSE06": 66, "DD-r²SCAN": 65, "HISS": 68, "r²SCAN": 58}, "Huang_Rhys_factor": {"HSE06": 35.0, "DD-r²SCAN": 37.0, "HISS": 43.0, "r²SCAN": 22.0}}, {"charge": -2, "net_spin_μB": 1, "structure_in_HSE06": "One La lies 0.33 Å from a 7-fold site of Hf, with 7 O at 2.23 to 2.53 Å. One Mg lies on a 7-fold site of Hf, with 6 O at 2.00 to 2.29 Å. Those two atoms are 3.75 Å apart.", "relaxation_is_a_rough_one_from_an_extended_curve_in": "HISS", "relaxation_energy_eV": {"HSE06": 4.13, "DD-r²SCAN": 4.28, "HISS": 4.5, "r²SCAN": 3.78}, "phonon_energy_meV": {"HSE06": 41, "DD-r²SCAN": 41, "HISS": 40, "r²SCAN": 37}, "Huang_Rhys_factor": {"HSE06": 98.0, "DD-r²SCAN": 100.0, "HISS": 110.0, "r²SCAN": 99.0}}], "electron_capture": {"reaction": "La_Hf–Mg_Hf(-1) + e⁻ → La_Hf–Mg_Hf(-2)", "centre": "repulsive", "energy_released_eV": {"HSE06": 3.78, "DD-r²SCAN": 4.33, "HISS": 4.01, "r²SCAN": 3.63}, "barrier_rests_on_an_extended_curve_in": "HSE06 and HISS", "barrier_on_the_curves_eV": {"HSE06": 0.01, "DD-r²SCAN": 0.0, "HISS": 0.02, "r²SCAN": 0.0}, "Marcus's_barrier_eV": {"HSE06": 0.02, "DD-r²SCAN": 0.07, "HISS": 0.01}, "emitted_light_eV": {"DD-r²SCAN": 0.06}, "no_cross_section": "No usable electron–phonon coupling was obtained."}, "hole_capture": {"reaction": "La_Hf–Mg_Hf(-2) + h⁺ → La_Hf–Mg_Hf(-1)", "centre": "attractive", "energy_released_eV": {"HSE06": 1.94, "DD-r²SCAN": 2.25, "HISS": 2.56, "r²SCAN": 0.96}, "barrier_rests_on_an_extended_curve_in": "r²SCAN", "barrier_on_the_curves_eV": {"HSE06": 0.06, "DD-r²SCAN": 0.02, "HISS": 0.04, "r²SCAN": "0.1 to 0.3, by where the extension begins"}, "Marcus's_barrier_eV": {"HSE06": 0.13, "DD-r²SCAN": 0.09, "HISS": 0.09}, "absorbed_light_that_frees_the_carrier_eV": {"DD-r²SCAN": 6.52}, "doubts_on_the_cross_section": "The coupling along the line is very weak, as it is where symmetry forbids it, so other vibrations, or a band just past the edge, may carry the capture. The coupling was taken at a minimum beyond the stretch over which the curves follow one orbital, so it may be another orbital's. An attractive centre often captures much faster through its hydrogen-like states.", "direct_multiphonon_cross_section_at_300_K_cm²": {"HSE06": 2.2e-16, "DD-r²SCAN": 9.2e-16, "HISS": 3.6e-16}, "its_range_among_the_hybrids_in_decades": 0.6, "in_HSE06": {"coupling_eV_per_u½Å": 0.001, "coupling_taken_at": "La_Hf–Mg_Hf(-1)", "Sommerfeld_factor_at_300_K": 30.0, "coefficient_at_300_K_cm³_per_s": 1.5e-09, "cross_section_cm²": {"150 K": 3.2e-16, "450 K": 1.9e-16}, "its_activation_energy_near_300_K_eV": -0.01}}, "agreement_between_methods": {"the_level_lies": {"in the gap's lower half": "HSE06, DD-r²SCAN, HISS and r²SCAN"}, "the_lower_barrier_on_the_curves_is": {"the electron's": "HSE06", "neither, within 0.05 eV or both too high": "DD-r²SCAN and HISS"}, "the_electron's_capture_is": {"not inverted": "HSE06, HISS and r²SCAN", "inverted": "DD-r²SCAN"}, "the_hole's_capture_is": {"not inverted": "HSE06, DD-r²SCAN, HISS and r²SCAN"}, "range_of_λ_among_the_hybrids_as_percent_of_its_mean": 14}, "atoms_in_HSE06": {"orbital_that_takes_the_carrier": "By Löwdin's projections at x = 0.5 and one k-point, which can make like atoms differ, it has 44% on O1 (mostly p) and 40% on O2 (mostly p), and 1% on the half of the atoms that is furthest from the defect.", "bonds_and_near_distances_that_change_most_Å_from_-1_to_-2": ["O1–O2 1.456 → 2.106", "O1–La1 2.735 → 2.357", "O5–La1 3.051 → 3.295", "O1–Hf2 2.807 → 2.978", "Hf3–O2 2.286 → 2.123", "O2–Hf2 2.239 → 2.149"], "columns": "atom | place at x = 0, in Å from the defect's middle | move to x = 1, in Å | moments at x = 0 and 1, in μB | Bader charges likewise", "nearest_atoms": ["O1 | 0.81 0.04 0.55 | -0.38 0.18 -0.15 | 0.00 0.50 | -0.77 -1.09", "Mg1 | 0.98 -1.52 -0.68 | -0.01 0.11 0.07 | 0.00 0.00 | 1.76 1.76", "La1 | -1.60 1.16 -0.12 | -0.07 0.05 0.03 | 0.00 0.04 | 2.21 2.19", "O2 | 2.08 0.00 1.26 | 0.20 0.00 0.11 | 0.00 0.40 | -0.78 -1.13", "O3 | -0.86 -2.23 -0.71 | 0.02 -0.02 -0.03 | 0.00 0.00 | -1.42 -1.41", "O4 | 2.12 -2.81 -1.69 | -0.01 0.02 0.02 | 0.00 0.00 | -1.45 -1.44", "O5 | 0.08 -0.36 -2.18 | 0.05 -0.09 -0.13 | 0.00 0.00 | -1.42 -1.40", "Hf1 | 0.58 1.05 2.42 | 0.04 -0.08 -0.10 | 0.00 -0.01 | 2.72 2.73", "O6 | 1.69 -2.65 0.99 | -0.01 0.01 0.01 | 0.00 0.00 | -1.44 -1.44", "O7 | -0.69 3.07 -0.76 | -0.02 0.04 0.00 | 0.00 0.00 | -1.35 -1.35", "O8 | -2.73 -0.21 -1.56 | 0.01 -0.01 -0.01 | 0.00 0.00 | -1.39 -1.40", "O9 | 2.63 -0.06 -1.49 | -0.01 -0.01 0.01 | 0.00 0.00 | -1.43 -1.43", "O10 | -1.08 2.04 2.01 | 0.01 0.01 0.02 | 0.00 0.00 | -1.35 -1.35", "O11 | -3.06 -0.27 1.21 | -0.03 -0.01 0.01 | 0.00 0.00 | -1.40 -1.40", "Hf2 | 3.17 1.42 -0.08 | -0.03 -0.05 0.04 | 0.00 0.00 | 2.76 2.77", "Hf3 | 2.77 -1.71 2.62 | 0.01 0.05 -0.01 | 0.00 0.01 | 2.75 2.75"]}, "curves_in_HSE06": {"columns": "x | Q in u½Å | the cell's energy in eV above its own minimum, of La_Hf–Mg_Hf(-1) | of La_Hf–Mg_Hf(-2). Brackets mark a point that the curve leaves out, as one charge's electrons are changing their state there or before it, and a dash one that wasn't obtained.", "points": ["-0.49 | -1.74 | 2.660 | –", "-0.39 | -1.37 | 1.448 | –", "-0.27 | -0.97 | 0.631 | –", "-0.18 | -0.65 | 0.252 | (4.351)", "0.00 | 0.00 | 0.000 | (3.848)", "0.25 | 0.88 | 0.299 | 1.990", "0.50 | 1.76 | 0.927 | 0.770", "0.75 | 2.65 | 1.579 | 0.170", "1.00 | 3.53 | 2.073 | 0.000", "1.22 | 4.31 | (2.375) | 0.110", "1.52 | 5.38 | (2.739) | 0.565", "1.85 | 6.53 | – | 1.369", "2.21 | 7.80 | – | 2.665"]}, "host_crystal": {"primitive_cell_Å": ["5.1136 0.0000 -0.0068", "0.0000 5.1816 0.0000", "-0.8647 0.0000 5.2237"], "supercell_matrix": [[-1, 2, -1], [1, 2, 1], [2, -1, -1]], "nearest_image_Å": 12.4, "means_over_directions_in_r²SCAN": {"optical_permittivity": 4.55, "static_permittivity": 17.6, "mean_longitudinal_optical_phonon_meV": 83}, "masses_of_one_band_and_valley_in_HSE06": {"electron": {"density_of_states": 1.6, "harmonic_mean": 1.3}, "hole": {"density_of_states": 3.1, "harmonic_mean": 2.7}}}, "notes_on_the_results": {"notes_with_values_in_HSE06_unless_they_name_another_method": ["At the other charge's structure La_Hf–Mg_Hf(-1) has a lower electronic state than the one whose values are given: by 0.44 eV in HSE06 (net spin 0 μB), 0.51 eV in DD-r²SCAN (net spin 0 μB), 0.49 eV in HISS (net spin 0 μB) and 0.37 eV in r²SCAN (net spin 2 μB).", "La_Hf–Mg_Hf(-2) is never the lowest charge (a negative U), by at least 0.04 eV: -1 and -3 are equal at 1.90 eV from the valence band's edge.", "In HSE06 the carrier changes its orbital on the defect between the minima. The curves keep to one orbital, so barriers beyond that change are less sure.", "In r²SCAN the relaxation energy of La_Hf–Mg_Hf(-1) is from a calculated point that the curves leave out, where the carrier has partly spread. The extended curve passes above it, at 1.61 eV, since the spreading lowers that point and the extension can overshoot."]}, "run_times": ["HSE06 relaxation and search for lower electronic states in our DFT code, 3 runs (144 atoms): 35 to 50 s each on one H100.", "HSE06 in our DFT code: both charges' relaxations, the points of both curves, and the searches for lower electronic states (144 atoms): 275 s on one H100.", "HSE06 relaxation of the perfect supercell, and band edges in the primitive cell, in our DFT code (144 atoms): 19 s on one H200.", "HSE06 electron–phonon couplings with the band edges in our DFT code (144 atoms): 90 s on one H100.", "DD-r²SCAN in our DFT code: both charges' relaxations, the points of both curves, and the searches for lower electronic states (144 atoms): 306 s on one H100.", "DD-r²SCAN relaxation of the perfect supercell, and band edges in the primitive cell, in our DFT code (144 atoms): 17 s on one H200.", "HISS in our DFT code: both charges' relaxations, the points of both curves, and the searches for lower electronic states (144 atoms): 344 s on one H100.", "HISS relaxation of the perfect supercell, and band edges in the primitive cell, in our DFT code (144 atoms): 49 s on one H200.", "r²SCAN in our DFT code: both charges' relaxations, the points of both curves, and the searches for lower electronic states (144 atoms): 1,124 s on 32 vCPUs (Intel Xeon 6975P-C).", "r²SCAN relaxation of the perfect supercell, and band edges in the primitive cell, in our DFT code (144 atoms): 20 s on 32 vCPUs (AMD EPYC)."]}